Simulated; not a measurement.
{"material": "amorphous C₄₆H₃₂Si₂₂ at 2.333 g/cm³", "nominal_atomic_percent": {"C": 46.0, "H": 32.0, "Si": 22.0}, "how_its_cells_were_made": "Learned potentials (NEPs) cooled 6 melts of about 130 atoms (starting temperature 3700 to 4000 K) at 8.1 to 8.8 K/ps, at the stated density. Of several coolings of each, the amorphous one of lowest energy was annealed by the learned potential PET-MAD. The amorphous ones were 6 from the NEP fitted to PBEsol. VASP, in r²SCAN+rVV10 without spin, then relaxed each glass's atoms at 0 K. Springs hindered gas molecules from forming while it was hot. The density is an input. So fast a quench leaves far more dangling bonds than a real film has, and the composition may really crystallise or unmix.", "cells": 6, "density": {"method": "It's an input.", "g_per_cm3": 2.33}, "pressure": {"method": "The static pressure at that density, in r²SCAN+rVV10 by our DFT code.", "known_error": "It was within 1.5 GPa of VASP's in 19 films. It depends on the quench, and isn't a prediction of a deposited film's stress.", "gpa": 2.8}, "thermal_conductivity": {"method": "Calculated by the harmonic theory of Allen and Feldman, in r²SCAN+rVV10 without spin, by our plane-wave PAW DFT code. That relaxed each cell's atoms again at its volume, to 0.003 eV/Å, and found its force constants by perturbation theory, at 500 eV and the k-point (¼, ¼, ¼). They were interpolated to 4×4×4 wavevectors, with the long-ranged forces of the Born charges. Those forces are left out in cells 5 and 6, where the filled and empty levels at that k-point, which may be a defect's, lie within 0.5 eV, and the levels there are smeared by 0.05 eV. A mode's diffusivity sums its couplings to the others by the heat flux, and we gave that sum's delta function a Gaussian's standard deviation of 1.9 to 2 meV, which is four spacings of the lower half of the modes. The modes have Bose–Einstein statistics, and the structure is frozen at every temperature. Anharmonicity, the long free paths of sound waves, any electrons' heat and a film's interfaces are left out.", "known_error": "It failed its check, and can read far too low. For 17 films of silicon nitride, silicon and carbon at room temperature, it gave a median 0.7 of the measured value, and 0.4 to 1.0 for eight in ten. It told them apart no better than one constant does. Hydrogenated silicon came out at a third of the measured value, and a bulk diamond-like carbon at under a tenth. Three carbon films read 0.8 to 1.5 at room temperature, and 0.4 to 0.9 at 100 K.", "numerical_tests": "In tests on ten networks' cells, more k-points moved the value at 300 K by 1% or less, and the Born charges' forces by up to 3%. Twice the atoms raised silicon's by 11%. VASP's force constants, with our own sum, agreed within about 1% in one cell.", "cautions": ["Some of these results are doubtful; see the notes after them."], "at_300_k_w_per_m_k": 0.906, "its_standard_error_over_the_cells": 0.009, "by_cell_at_300_k_w_per_m_k": {"1": 0.914, "2": 0.917, "3": 0.906, "4": 0.885, "5": 0.875, "6": 0.936}, "thermal_diffusivity_at_300_k_mm2_per_s": 0.459, "by_temperature_w_per_m_k": {"100 K": 0.366, "150 K": 0.567, "200 K": 0.716, "250 K": 0.825, "300 K": 0.906, "400 K": 1.01, "500 K": 1.07, "600 K": 1.11}, "notes_on_the_results": {"cautions": ["In cells 1 and 5, halving or doubling the Gaussian changes the value at 300 K by 10%.", "In every cell, halving or doubling the Gaussian changes the value at 100 K by 17 to 25%."]}}, "minimum_thermal_conductivity": {"method": "Cahill and Pohl's formula, for comparison, with the speeds of sound from Voigt's averages of VASP's r²SCAN+rVV10 elastic constants. For those a learned potential proposed how the ions follow a strain.", "known_error": "For 17 films, the value at 300 K was a median 0.75 of the measured one, and 0.55 to 1.5 for eight in ten. It told them apart no better than one constant does.", "longitudinal_and_transverse_speeds_km_per_s": [9.5, 5.65], "at_300_k_w_per_m_k": 1.8, "at_high_temperature_w_per_m_k": 2.8}, "thermodynamics": {"method": "Our harmonic sums over the same r²SCAN+rVV10 modes of our DFT code, at constant volume.", "known_error": "They weren't checked against measurements. They leave out anharmonicity, expansion, the glass transition and the configurational entropy.", "heat_capacity_j_per_g_k": {"100 K": 0.169, "150 K": 0.34, "200 K": 0.517, "250 K": 0.689, "300 K": 0.846, "400 K": 1.1, "500 K": 1.29, "600 K": 1.43}, "vibrational_entropy_at_300_k_j_per_k_and_mole_of_atoms": 6.85, "zero_point_energy_mev_per_atom": 179.0}, "vibrations": {"method": "Our sums over the same harmonic r²SCAN+rVV10 modes and Allen–Feldman diffusivities of our DFT code, with the cells pooled. A participation ratio is 1 where all atoms share a mode's energy equally.", "known_error": "They weren't checked against measurements. In four cells of various glasses, VASP's wavenumbers agreed within about 5 cm⁻¹ (root mean square). So small a cell describes the lowest band poorly, and overstates a localised mode's participation ratio.", "columns": ["per cent of the modes", "their mean diffusivity in mm²/s", "per cent of the conductivity at 300 K", "their mean participation ratio at Γ", "per cent of the infrared intensity at Γ, by the Born charges of cells 1, 2, 3 and 4"], "by_wavenumber_per_cm": {"0 to 200": [4.3, 1.395, 31.3, 0.28, 0.5], "200 to 400": [16.6, 0.588, 43.9, 0.32, 2.6], "400 to 600": [13.6, 0.338, 16.1, 0.31, 8.6], "600 to 800": [18.0, 0.158, 6.4, 0.26, 39.3], "800 to 1000": [16.5, 0.084, 2.0, 0.15, 32.8], "1000 to 1200": [11.1, 0.033, 0.3, 0.08, 7.7], "1200 to 1400": [6.5, 0.017, 0.1, 0.05, 2.0], "1400 to 1600": [2.6, 0.006, 0.0, 0.03, 0.5], "1600 to 1800": [0.2, 0.0, 0.0, 0.02, 0.2], "2000 to 2200": [0.1, 0.0, 0.0, 0.01, 0.4], "2200 to 2400": [0.3, 0.0, 0.0, 0.01, 0.8], "2800 to 3000": [3.3, 0.002, 0.0, 0.01, 2.6], "3000 to 3200": [6.6, 0.002, 0.0, 0.02, 1.8], "3200 to 3400": [0.3, 0.0, 0.0, 0.01, 0.1]}}, "dielectric_response": {"method": "Perturbation theory in r²SCAN+rVV10 by our DFT code, on a shifted 2×2×2 mesh, with the ions' part from the harmonic modes at Γ. One soft mode can dominate that part in a cell, so these are medians over cells 1, 2, 3 and 4.", "known_error": "These weren't checked against measurements, and defect levels in a quenched cell's gap can inflate them. In 16 cells the electronic constant was a median 7% above that of a method in VASP, and the static one 11%.", "electronic_dielectric_constant": 5.47, "static_dielectric_constant": 7.43, "mean_born_charges_e": {"C": -1.13, "H": -0.04, "Si": 2.4}}, "run_times": ["r²SCAN+rVV10 relaxation, perturbation theory with a field and Allen–Feldman sums in our DFT code, 4 runs (130 to 132 atoms): 628 to 794 s each on 16 vCPUs (AMD EPYC).", "r²SCAN+rVV10 relaxation, perturbation theory and Allen–Feldman sums in our DFT code, 2 runs (126 to 131 atoms): 526 to 578 s each on 16 vCPUs (AMD EPYC)."]}